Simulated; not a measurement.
{"formula": "YTaO4", "space_group": "I4_1/a", "property": "doping limits", "method": {"name": "r²SCAN supercells of the charged native defects, at one k-point, corrected for their size, and set against HSE06's band edges", "program": "VASP 6.6.1, with our DFT code for the band edges and the permittivity, and pydefect 0.10.1 for the correction", "known_error": "Where two crystals' limits differed by 0.75 eV or more, the one with the lower value had reached the higher measured carrier density in 26 of 26 p-type pairs, mostly against three oxides, and 36 of 47 n-type ones, and in wide gaps the limits can be too hopeful by 0.7 eV or more."}, "notes": ["The limits are from vacancies of Y, Ta and O; the vacancy of a whole TaO₄ ion; interstitial Y, Ta and O; the antisites O on Y, O on Ta, Y on O, Ta on O, Ta on Y and Y on Ta. Net charges are in brackets, with any spin. With its electrons paired, each is taken at its usual charges, or, if it has none, at growing charges of both signs, up to one that is too great for it, and beyond 4 only as far as its ions' full charges lead. Unpaired electrons are tried where one of those states has a level for them. A listed state needn't be the defect's stable one anywhere in the gap, and at a high charge may include carriers that the host traps beside it. No molecular ion was calculated as an interstitial. The supercell has 60 atoms, and its images lie 9.9 Å apart. There, at one mean-value k-point, away from Γ, VASP relaxed 87 defect structures with PBEsol, and then, with r²SCAN, each defect's best at each charge that it held. A relaxation stops, often at its first step in the second functional, once it is predicted to gain under 4 meV more in the first or 8 meV in the second, and that gain is counted. One that runs out of steps may have up to 50 meV left. The size correction (after Kumagai and Oba) uses a static permittivity of 15 to 21 by axis.", "A limit is the Fermi level at which the first of these native defects costs nothing, and says nothing of whether a dopant dissolves or is shallow.", "The remaining notes are on the crystal's structure and ground state.", "In a wide-gap oxide of Ti, V, Nb, Ta, Mo or W, the gap in r²SCAN is typically 0 to 15% below the measured edge of absorption, by our tests."], "caution": "The crystal's structure or ground state is in some doubt; see the notes after the results.", "values": {"host_band_gap_eV": 6.06, "p_type_limit_above_valence_band_eV": 1.4, "n_type_limit_below_conduction_band_eV": 1.08, "growth_for_these_limits": "the best for each doping"}, "structure": {"origin_choice": 2, "cell": {"a": 5.198, "c": 10.96}, "sites": [["Y", "4a", 0, 0.25, 0.125], ["Ta", "4b", 0, 0.25, 0.625], ["O", "16f", 0.1793, 0.0015, 0.7156]], "relaxed_in": "r²SCAN", "starting_structure": "a guess, made by putting other elements into another crystal's structure, and relaxing or resizing it with learned potentials"}, "ground_state": {"method": "r²SCAN", "program": "our DFT code", "energy_above_hull_meV_per_atom": 15, "magnetic_order": "none"}, "notes_on_the_results": {"notes": ["Aligned by the mean electrostatic potential, HSE06's valence-band top lies 0.71 eV below r²SCAN's, and its conduction-band bottom 0.40 eV above r²SCAN's, whose gap is 4.94 eV with the supercell's settings. These values leave out spin–orbit coupling, which narrows the ground state's gap by 0.02 eV. HSE06 can make a gap this wide too narrow, and both limits too hopeful. In our tests the limits were up to 0.7 eV too hopeful in main-group oxides and nitrides, and the gaps fell shortest in salts, while those of titanates and a tantalate were about right. The chemical potentials are bounded by the crystal's competing phases, calculated in our DFT code with r²SCAN at 0 K, and by O₂ at 1000 K and 1 bar, with free energies from CODATA and the NIST-JANAF tables. Any lower form of its own formula is ignored.", "p-type limit: 1.40 eV, counted from the valence-band top into the gap. With the Fermi level there, the TaO₄ vacancy (3+) and Ta on Y (2+) cost nothing. This is in the growth that favours p-type doping most, with chemical potentials, counted from the elements at 0 K, of −8.39 eV for Y, −8.50 eV for Ta and −1.10 eV for O, in equilibrium with O₂ gas at 1000 K and 1 bar.", "In that growth, with the Fermi level at the valence-band top, the formation energies, in the order in which the donors would pin it, are −4.21 eV for the TaO₄ vacancy (3+), −2.81 eV for Ta on Y (2+), −2.11 eV for the O vacancy (2+), −4.51 eV for interstitial Ta (5+), −1.66 eV for interstitial Ta (4+, spin 1/2), −1.55 eV for Y on O (5+), −0.26 eV for interstitial Y (3+), 0.29 eV for Ta on O (5+), 1.22 eV for Y on O (4+, spin 1/2), 3.10 eV for Ta on O (4+, spin 1/2), 1.29 eV for Ta on Y (+, spin 1/2), 1.35 eV for the O vacancy (+, spin 1/2), 4.55 eV for Y on O (3+), 4.70 eV for O on Ta (3+), 3.72 eV for interstitial Y (2+, spin 1/2), 6.18 eV for Ta on O (3+), 5.15 eV for O on Ta (2+, spin 1/2), 8.46 eV for Y on O (2+, spin 1/2), 9.58 eV for Ta on O (2+, spin 1/2), 6.69 eV for O on Ta (+, spin 1), 8.90 eV for O on Y (+), 12.88 eV for Y on O (+, spin 1) and 13.79 eV for Ta on O (+). For a lower form of O on Ta (3+), Ta on O (7+) and Ta on O (6+) there is only a rough estimate from PBEsol, by which each would pin the Fermi level later. Around the TaO₄ vacancy (3+), its 8 nearest Y (at first 3.67 to 3.78 Å away) move about 0.05 Å outwards, and its 4 nearest Ta (at first 3.78 Å away) move about 0.05 Å outwards, counted from where the ion's middle was.", "n-type limit: 1.08 eV, counted from the conduction-band bottom into the gap. With the Fermi level there, the Y vacancy (3−) and Y on Ta (2−) cost nothing. This is in the growth that favours n-type doping most, with chemical potentials, counted from the elements at 0 K, of −3.80 eV for Y, 0.00 eV for Ta and −4.37 eV for O, in equilibrium with elemental Ta.", "In that growth, with the Fermi level at the conduction-band bottom, the formation energies, in the order in which the acceptors would pin it, are −3.23 eV for the Y vacancy (3−), −2.15 eV for Y on Ta (2−), −3.12 eV for the Y vacancy (4−, spin 1/2), −3.46 eV for O on Y (5−), −3.35 eV for the Ta vacancy (5−), −3.83 eV for O on Y (6−, spin 1/2), −1.12 eV for interstitial O (2−), −0.34 eV for O on Y (4−, spin 1/2), 0.49 eV for O on Ta (6−, spin 1/2), 1.52 eV for the Ta vacancy (4−, spin 1/2), 2.09 eV for O on Ta (5−), 3.01 eV for Ta on O (4−, spin 1/2), 2.62 eV for O on Y (3−), 3.28 eV for Ta on O (3−), 4.75 eV for O on Ta (4−, spin 1/2), 5.91 eV for Y on O (4−, spin 1/2), 4.09 eV for Ta on O (2−, spin 1/2), 6.53 eV for Y on O (3−, spin 1), 7.84 eV for O on Ta (3−), 2.71 eV for interstitial O (−, spin 1/2), 6.65 eV for O on Y (2−, spin 1/2), 7.39 eV for Y on O (2−, spin 1/2), 4.99 eV for Ta on O (−), 11.22 eV for O on Ta (2−, spin 1/2), 8.45 eV for Y on O (−, spin 1), 11.10 eV for O on Y (−) and 15.63 eV for O on Ta (−, spin 1). Where a defect costs more at a greater charge, by these energies it never takes that charge with the Fermi level in the gap. For O on Ta (7−) there is only a rough estimate from PBEsol, by which it would pin the Fermi level later. Around the Y vacancy (3−), its 8 nearest O (at first 2.34 to 2.37 Å away) move about 0.2 Å outwards.", "O on Y (3+) and O on Y (2+) are left out, since each doesn't hold that charge here, and takes electrons from the valence band or from distant atoms. Whether a defect holds a charge was tested only in PBEsol or r²SCAN, so a state that is left out might be held with the Fermi level between r²SCAN's band edge and HSE06's. A hole or an electron in a wide orbital that is made of a band's own states is taken to move with that band's edge from r²SCAN to HSE06. The formation energies above include that change, which is 1.42 eV for O on Y (+), 0.40 eV for the Y vacancy (4−, spin 1/2) and 0.71 eV for the Ta vacancy (4−, spin 1/2).", "The remaining notes are on the crystal's structure and ground state.", "The crystal lies 15 meV per atom above another structure of this formula, a measured one (COD 1535553) in space group P2/c."]}, "run_times": {"this_property": ["Our DFT code, r²SCAN single point (12 atoms, 75 k-points): 7 s on 4 vCPUs (Intel Xeon).", "Our DFT code, HSE06 single point with band energies (12 atoms, 32 k-points, bands at 4 k-points): 28 s on 16 vCPUs (Intel Xeon).", "Our DFT code, r²SCAN single point with band energies (12 atoms, 128 k-points, bands at 4 k-points): 9 s on 4 vCPUs (Intel Xeon).", "Our DFT code, r²SCAN DFPT Γ-point phonons, permittivity and Born charges with their ground state (12 atoms, 75 k-points, further k-points of its own for the field's response): 15 s on 16 vCPUs (AMD EPYC).", "pydefect, finite-size charge corrections, 142 runs: 1 to 6 s each on 4 vCPUs, summing to 5.9 min.", "Its runs, timed or not, include those on the perfect crystal, and any on an element, but not those behind its hull of competing phases."]}}